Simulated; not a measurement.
{"material": "amorphous Zn₆₁Ga₂₆W₁₃ oxide", "nominal_atomic_percent": {"Ga": 10.88, "O": 58.16, "W": 5.44, "Zn": 25.52}, "how_its_cells_were_made": "The learned potential PET-MAD-S 1.6 cooled 6 melts of about 101 atoms (starting temperature 2800 to 3300 K) at 61 to 72 K/ps, with its pressure corrected to DFT's, to 45% of their starting temperature, and then to 300 K in a few ps. VASP, in r²SCAN+rVV10 without spin, then relaxed each glass's atoms and volume at 0 K. Springs kept the hot anions from pairing. So fast a quench leaves more disorder than a real glass has, and the composition may really crystallise or unmix.", "cell": "Number 3 of 6. One cell's values scatter about the glass's.", "atoms_in_the_cell": {"Ga": 10, "O": 59, "W": 6, "Zn": 26}, "structure": {"method": "A learned potential's quench, last relaxed in r²SCAN+rVV10 by our DFT code.", "cubic_cell_side_angstrom": 10.772, "positions_angstrom": {"Ga": [[9.77, 3.06, 4.68], [5.63, 3.55, 8.3], [8.41, 2.47, 7.46], [8.16, 8.08, 3.33], [7.03, 8.66, 9.14], [1.97, 2.78, 5.41], [6.08, 5.66, 10.65], [0.23, 7.86, 2.96], [1.89, 10.19, 8.84], [7.3, 10.68, 6.75]], "O": [[9.3, 1.63, 3.7], [1.91, 3.58, 7.03], [7.5, 1.18, 0.84], [1.83, 8.5, 3.76], [5.3, 6.6, 1.36], [4.98, 10.23, 0.33], [7.88, 6.99, 4.77], [2.86, 5.94, 4.19], [7.46, 3.64, 8.53], [4.94, 4.95, 9.31], [6.63, 4.08, 0.71], [1.98, 10.42, 10.73], [5.56, 3.78, 6.38], [8.32, 8.19, 7.94], [6.67, 10.44, 8.53], [3.74, 6.99, 6.71], [10.1, 3.74, 9.4], [8.65, 4.51, 4.41], [0.74, 9.2, 7.81], [3.71, 9.9, 8.62], [9.82, 5.92, 7.16], [4.64, 0.8, 5.92], [1.77, 0.88, 5.1], [10.12, 9.96, 10.06], [3.67, 2.93, 4.66], [2.04, 3.09, 10.34], [9.87, 2.98, 6.52], [8.97, 10.4, 6.09], [6.63, 6.08, 6.97], [7.82, 6.02, 10.04], [7.71, 9.13, 10.76], [4.31, 2.05, 1.38], [1.55, 5.66, 9.04], [3.34, 4.88, 2.09], [9.49, 3.77, 1.39], [1.09, 7.09, 5.97], [2.69, 7.65, 10.54], [9.09, 1.1, 8.51], [3.04, 9.29, 5.6], [0.52, 8.38, 1.24], [10.76, 6.14, 3.52], [9.58, 10.31, 1.98], [4.53, 2.16, 8.7], [1.0, 5.52, 1.04], [6.17, 2.19, 3.74], [10.73, 1.42, 0.58], [6.11, 9.38, 6.02], [4.5, 7.66, 3.86], [7.04, 1.7, 6.42], [5.71, 5.08, 3.72], [7.03, 9.5, 3.1], [1.48, 10.75, 2.51], [4.04, 10.57, 3.39], [5.58, 7.58, 9.41], [1.26, 1.04, 8.24], [0.79, 3.48, 4.2], [9.79, 8.73, 4.0], [10.37, 7.27, 9.83], [8.55, 6.94, 1.98]], "W": [[1.22, 6.66, 10.43], [4.53, 6.06, 2.91], [5.28, 2.32, 5.26], [2.67, 7.39, 5.36], [0.15, 10.3, 0.81], [2.39, 10.36, 4.0]], "Zn": [[2.6, 2.6, 8.55], [4.98, 6.38, 7.98], [5.47, 9.37, 4.15], [9.09, 1.87, 1.81], [10.36, 10.71, 7.36], [7.28, 7.83, 6.35], [10.74, 1.9, 9.39], [3.4, 0.51, 0.94], [4.41, 9.88, 6.89], [0.25, 4.42, 7.73], [8.24, 0.25, 10.03], [3.46, 3.55, 0.67], [8.38, 4.04, 10.48], [10.29, 7.73, 7.85], [8.81, 7.51, 0.2], [6.68, 10.18, 1.34], [9.32, 10.6, 4.16], [0.39, 3.67, 0.37], [6.98, 5.18, 5.27], [9.06, 5.19, 2.58], [1.47, 4.92, 3.08], [8.15, 5.72, 8.15], [9.75, 6.14, 5.23], [4.23, 8.67, 10.25], [6.15, 2.46, 1.64], [5.08, 0.5, 9.42]]}}, "density": {"method": "The volume that VASP's r²SCAN+rVV10 gave after the learned potential's quench.", "known_error": "It was 4% from the measured density (root mean square) in 45 oxide glasses and dense films.", "g_per_cm3": 5.9}, "thermal_conductivity": {"method": "Calculated by the harmonic theory of Allen and Feldman, in r²SCAN+rVV10 without spin, by our plane-wave PAW DFT code. That relaxed the cell's atoms again at its volume, to 0.003 eV/Å, and found its force constants by perturbation theory, at 500 eV and Γ. They were interpolated to 4×4×4 wavevectors, with the long-ranged forces of the Born charges. A mode's diffusivity sums its couplings to the others by the heat flux, and we gave that sum's delta function a Gaussian's standard deviation of 0.94 meV, which is four spacings of the lower half of the modes. The modes have Bose–Einstein statistics, and the structure is frozen at every temperature. Anharmonicity, the long free paths of sound waves, any electrons' heat and a film's interfaces are left out.", "known_error": "It usually reads low, and it failed its check on films. For about 55 bulk oxide glasses at room temperature, it gave a median 0.8 of the measured value, and 0.65 to 1.1 for eight in ten. About a quarter of those were measured as diffusivities, which we multiplied by our own heat capacities. For 19 oxide and nitride films the median was 0.8 too, but that range was 0.5 to 1.6, and it predicted the changes between one laboratory's films no better than assuming none. In–Zn and In–Ga–Zn oxides read 0.45 to 0.75, and no oxide of Hf or Zr could be checked. Other temperatures are nearly unchecked, and the cold values can be much lower still, as Si₃N₄'s was at 100 K.", "at_300_k_w_per_m_k": 0.685, "along_x_y_and_z_at_300_k_w_per_m_k": [0.682, 0.708, 0.666], "by_temperature_w_per_m_k": {"100 K": 0.427, "150 K": 0.538, "200 K": 0.607, "250 K": 0.653, "300 K": 0.685, "400 K": 0.725, "500 K": 0.747, "600 K": 0.761}}, "dielectric_response": {"method": "Perturbation theory in r²SCAN+rVV10 by our DFT code, on a shifted 2×2×2 mesh, with the ions' part from the harmonic modes at Γ. One soft mode can dominate that part in a cell.", "known_error": "These weren't themselves checked against measurements. In 356 oxide cells both constants were a median 2% above those of a method in VASP, whose static constant erred by about 25% against measured oxides. That one was 1.6 to 1.8 times too high for five of nine films with much La or Zr, and only 0.4 to 0.6 of the four highest measured constants, those of Nb₂O₅, SrTa₂O₆, LaLuO₃ and a bismuth borate.", "electronic_dielectric_constant": 3.94, "static_dielectric_constant": 13.1, "mean_born_charges_e": {"Ga": 2.9, "O": -1.98, "W": 5.06, "Zn": 2.2}}, "run_times": ["r²SCAN+rVV10 relaxation, perturbation theory with a field and Allen–Feldman sums in our DFT code (101 atoms): 450 s on 16 vCPUs (AMD EPYC)."]}